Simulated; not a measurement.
{"formula": "NaClO4·H2O", "space_group": "C2/c", "property": "elastic stiffness", "method": {"name": "r²SCAN, from the stresses under strains of about 1% with the atoms relaxed, at 0 K", "program": "dft", "known_error": "In our tests of r²SCAN on semiconductors and insulators without moments, the bulk modulus was typically 6% from the measured one (167 crystals), and the shear modulus 4%, mostly too high (57)."}, "notes": ["The constants are the independent ones, in Voigt's notation, with x along a and y in the plane of a and b.", "The first three moduli are a polycrystal's, as Hill's means of Reuss's and Voigt's bounds, and they give the sound speeds and the Debye temperature. The hydrostatic bulk modulus is a single crystal's, in the limit of zero pressure. The minimum conductivity is Cahill's estimate of what vibrations alone would carry in the same solid fully disordered, at high temperature, and isn't the crystal's.", "An elastically stable crystal can still have unstable vibrations.", "The remaining notes are on the crystal's structure and ground state.", "The gap in r²SCAN is typically 20 to 30% too narrow, by our tests."], "values": {"bulk_modulus_GPa": 16.3, "shear_modulus_GPa": 7.4, "young_modulus_GPa": 19.2, "poisson_ratio": 0.3, "elastically_stable": true, "elastic_constants_GPa": {"C11": 19.4, "C12": 14.2, "C13": 13.4, "C22": 33.3, "C23": 8.8, "C33": 27.4, "C44": 5.9, "C55": 11.0, "C66": 9.0, "C15": -2.6, "C25": -5.6, "C35": -3.0, "C46": 1.1}, "density_g_per_cm3": 2.15, "hydrostatic_bulk_modulus_GPa": 15.5, "bulk_modulus_bounds_GPa": [15.5, 17.0], "shear_modulus_bounds_GPa": [6.6, 8.1], "universal_anisotropy_index": 1.2, "bulk_over_shear_modulus": 2.21, "young_moduli_along_x_y_z_GPa": [9.6, 21.5, 17.9], "linear_compressibilities_along_x_y_z_per_TPa": [29.4, 15.8, 19.3], "longitudinal_sound_speed_km_per_s": 3.48, "transverse_sound_speed_km_per_s": 1.85, "mean_sound_speed_km_per_s": 2.07, "debye_temperature_K": 268, "minimum_lattice_thermal_conductivity_W_per_m_K": 0.76}, "measured": ["Measured: density 2.02 g/cm³."], "structure": {"cell": {"a": 15.365, "b": 5.502, "c": 10.93, "beta": 109.79}, "sites": [["Na", "4c", 0.25, 0.25, 0], ["Na", "4e", 0, 0.5392, 0.25], ["H", "8f", 0.1072, 0.426, 0.5187], ["H", "8f", 0.1467, 0.3082, 0.422], ["Cl", "8f", 0.1274, 0.0262, 0.1962], ["O", "8f", 0.068, 0.1814, 0.6459], ["O", "8f", 0.0758, 0.2485, 0.1554], ["O", "8f", 0.1274, 0.4638, 0.4461], ["O", "8f", 0.1611, 0.0158, 0.3377], ["O", "8f", 0.2044, 0.0183, 0.1493]], "relaxed_in": "r²SCAN", "starting_structure": "a measured one from the Crystallography Open Database"}, "ground_state": {"method": "r²SCAN", "program": "dft", "energy_above_hull_meV_per_atom": 46, "magnetic_order": "none"}, "run_times": {"this_property": ["r²SCAN relaxation in a fixed cell for the elastic constants, 9 runs (36 atoms, 60 k-points): from 12 s (1 step) to 54 s (6 steps) on 16 vCPUs, summing to 5.0 min."]}}